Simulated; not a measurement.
{"material": "amorphous SiO₂/largely crystalline HfO₂ with an oxide layer of 75% Nb and 25% Lu", "family": "dipole layers between amorphous silica and largely crystalline hafnia", "design": {"dopant": "Lu", "codopant": "Nb", "share": 75}, "added_cations_1e14_per_cm2": {"Lu": 1.81, "Nb": 5.44}, "method": "Learned potentials made this structure. NEP89 quenched the two films, and PET-MAD relaxed them, and then, with every mass set to 25 u, melted the middle of the stack at 5000 K, held it at 3200 K for 4.5 ps, cooled it to 1400 K in 9 ps and then to 100 K, and relaxed it. r²SCAN at 500 eV (PAW, Γ point, dipole correction) then relaxed it for up to 12 steps, towards 0.12 eV/Å. Atoms tagged 0 stayed where the potentials put them, and those tagged 2 moved as one body. The undoped stacks' and crystalline oxides' values were calculated beforehand in the DFT code, with the same PAW files. A threshold shift is the vacuum step of a blank, which is the same stack with a layer of HfO₂, less this stack's.", "check_against_measurements": "This method missed its check: for six elements, differences between mean shifts were 0.32 V off, where 0.25 was allowed and predicting no change gives 0.44. That supports a large change's direction, and not its size. The other quantities are unchecked. No measured shift was compared for Lu. No measured shift was compared for Nb.", "limits": "There is no silicon channel, gate metal or fixed charge, and the layer was put at the interface by hand. The potentials have no explicit long-range electrostatics. PET-MAD's energies favour large dipoles more than r²SCAN's do, so it probably exaggerates differences between layers. The slab's free faces can set its gap. The melt's height is fixed by an assumed volume for each oxide, which the added thickness mostly repeats.", "note": "This is one small glass. Its step scatters from glass to glass by 0.6 to 1.2 V, depending on the layer, so only the mean of many is a prediction. A state's shares are as the DFT code divides it among the atoms, and another division would give other shares.", "zero_of_the_shifts": "The blank only adds HfO₂ to HfO₂, which should shift nothing, yet its vacuum step lies 0.26 ± 0.05 V from that of the stack with no layer, for an unknown cause. So the zero of these shifts is unsure by about that much, and those from the blank were mostly more negative than the measured ones. This layer's mean shift is negative from the blank and positive from the stack with no layer, so the calculation doesn't show which way it moves a threshold.", "threshold_shift_of_all_cells_V": {"mean": -0.07, "standard_error": 0.066, "cells": 128, "mean_from_the_stack_with_no_layer": 0.194}, "r2SCAN": {"vacuum_step_hafnia_less_silica_eV": -2.305, "slab_gap_eV": 2.199, "highest_filled_state_shares": {"Si": 0.05, "O": 0.94, "Hf": 0.0, "Lu": 0.0, "Nb": 0.01}, "lowest_empty_state_shares": {"Si": 0.0, "O": 0.31, "Hf": 0.08, "Lu": 0.0, "Nb": 0.61}, "threshold_shift_V": 0.163, "largest_force_left_eV_per_angstrom": 0.074, "dopants": {"Lu": {"effective_coordination_number": 4.61, "oxygen_bond_angstrom": 2.179, "share_of_its_oxygens_on_Si": 0.3, "share_of_its_oxygens_on_Hf": 0.7}, "Nb": {"effective_coordination_number": 4.64, "oxygen_bond_angstrom": 1.928, "share_of_its_oxygens_on_Si": 0.19, "share_of_its_oxygens_on_Hf": 0.67}}, "Si_O_Si_bridges": 44, "oxygens_on_one_Si": 9, "O_O_bonds": 0}, "structure_from_the_learned_potentials": {"cell_angstrom": [10.5, 10.5, 30.0], "elements": "Si Si O O O Si O Si Si O O Si O O Si O O O O O O Si O O Si Si Si Si O O O Si O O O O Si O Si O O O O O Si O O O Si O O Si O Si O O Si O O O Si O Si O O O O O Si O Si O Hf O Hf O O O O O O O O O Hf Hf Hf Hf O O O O O O O Hf Hf Hf O O O O O Hf Hf O O O O Hf O Hf O O O Hf O Hf Hf O Hf O O Hf O O O O Hf Hf Hf O Hf O O O O O Hf O Hf O O O Lu Nb O O O O O O O O O O Nb O O O Nb Nb O O Nb Lu Nb O O O", "tags": "11010011101110000100101101000010011000100000001101111100010111110011101111111111112121212122211211222122222122221212212212121221212111212111122211111111111111111111111111", "positions_angstrom": [[8.432, 6.056, 12.219], [5.784, 7.595, 9.692], [6.332, 1.3, 5.359], [3.991, 4.418, 11.892], [5.314, 8.679, 8.566], [4.929, 1.329, 6.213], [3.311, 0.071, 12.581], [7.635, 3.85, 10.664], [10.385, 0.108, 11.724], [9.841, 3.925, 7.086], [6.191, 4.521, 10.871], [10.1, 10.246, 14.776], [1.329, 3.708, 11.672], [1.359, 10.039, 5.606], [8.41, 9.022, 7.553], [3.289, 8.158, 5.786], [5.456, 6.79, 6.582], [8.786, 4.63, 11.531], [3.045, 9.826, 7.799], [9.927, 9.384, 7.124], [4.535, 6.699, 10.187], [8.284, 3.799, 7.548], [2.394, 1.668, 10.517], [10.495, 0.361, 13.336], [10.483, 0.13, 6.251], [10.035, 7.11, 14.721], [7.74, 1.018, 6.133], [6.879, 6.454, 7.277], [4.402, 2.863, 6.293], [0.426, 1.409, 7.121], [10.296, 1.598, 11.121], [3.821, 6.833, 6.565], [3.861, 0.31, 5.522], [9.373, 4.822, 17.596], [6.022, 3.481, 13.26], [8.003, 7.577, 6.948], [0.567, 2.962, 7.512], [3.082, 6.84, 8.043], [1.024, 2.525, 10.605], [7.867, 2.301, 7.12], [8.279, 9.181, 9.145], [9.19, 0.723, 5.38], [6.716, 6.516, 8.896], [3.444, 5.372, 5.939], [4.472, 10.071, 8.572], [1.948, 3.514, 6.938], [8.637, 0.072, 15.466], [3.985, 10.24, 10.106], [2.856, 9.693, 6.168], [3.732, 6.567, 16.329], [7.495, 2.346, 11.341], [3.503, 5.839, 9.238], [6.577, 8.402, 10.862], [7.061, 2.297, 12.898], [8.104, 3.951, 9.14], [0.556, 2.949, 9.13], [3.469, 4.04, 6.888], [8.997, 9.784, 11.516], [7.447, 10.14, 6.915], [9.425, 6.301, 13.494], [5.562, 4.88, 12.408], [1.255, 9.93, 11.128], [2.459, 4.874, 11.696], [3.218, 8.377, 14.609], [3.98, 4.497, 8.393], [5.157, 0.792, 7.746], [2.276, 5.523, 10.209], [6.603, 0.791, 13.423], [2.766, 0.196, 11.1], [7.414, 4.981, 6.852], [8.194, 8.65, 10.679], [8.819, 7.231, 11.139], [7.504, 6.689, 20.469], [0.073, 3.922, 15.226], [1.52, 0.527, 17.809], [7.852, 4.906, 19.58], [10.052, 10.412, 17.973], [1.769, 4.515, 17.392], [3.107, 4.484, 14.988], [5.905, 4.048, 17.462], [5.908, 2.643, 20.949], [10.145, 8.674, 14.438], [2.367, 9.564, 24.632], [5.886, 8.006, 20.924], [2.365, 2.88, 23.107], [2.165, 3.761, 19.295], [5.864, 8.129, 23.112], [4.934, 2.13, 17.087], [4.115, 6.725, 22.626], [7.61, 2.258, 18.86], [9.366, 9.56, 24.637], [7.615, 9.247, 22.82], [2.364, 1.504, 24.579], [0.717, 7.27, 18.547], [0.757, 2.369, 18.787], [4.117, 0.214, 24.204], [4.119, 8.419, 16.466], [9.504, 3.362, 19.078], [2.366, 6.754, 24.582], [0.615, 9.247, 22.817], [0.618, 6.726, 22.626], [8.422, 2.486, 13.833], [0.615, 3.997, 22.814], [5.865, 2.88, 23.107], [7.616, 0.213, 24.205], [2.363, 4.312, 24.633], [7.614, 6.727, 22.626], [9.368, 7.435, 20.841], [4.114, 1.476, 22.623], [7.616, 5.464, 24.206], [0.618, 1.475, 22.621], [9.366, 2.879, 23.106], [5.721, 0.094, 20.737], [5.867, 4.308, 24.636], [4.14, 2.989, 18.981], [4.115, 5.464, 24.208], [7.617, 1.475, 22.622], [7.486, 1.285, 20.657], [0.616, 5.463, 24.204], [9.366, 6.75, 24.58], [0.466, 5.985, 17.115], [4.116, 3.998, 22.819], [2.411, 7.909, 20.962], [9.366, 8.129, 23.111], [7.177, 7.499, 18.679], [4.119, 9.25, 22.815], [9.366, 1.499, 24.575], [1.021, 6.606, 15.251], [2.367, 8.13, 23.11], [4.024, 1.333, 20.382], [0.616, 0.214, 24.203], [6.859, 1.717, 16.286], [6.114, 9.375, 19.132], [2.738, 9.704, 16.923], [5.865, 9.558, 24.641], [7.668, 4.641, 15.451], [9.366, 4.31, 24.634], [2.586, 0.364, 19.493], [6.024, 3.962, 19.411], [5.467, 5.634, 20.309], [0.724, 6.707, 20.42], [5.867, 1.498, 24.574], [7.616, 3.998, 22.817], [5.863, 6.749, 24.582], [2.742, 0.12, 14.52], [1.902, 3.281, 15.509], [2.096, 5.967, 12.858], [2.776, 2.052, 16.854], [9.208, 6.896, 16.125], [7.982, 10.255, 19.468], [2.87, 5.686, 19.868], [9.291, 2.285, 17.078], [0.78, 0.315, 15.717], [4.688, 0.76, 15.488], [6.897, 5.987, 12.69], [2.132, 2.128, 14.179], [8.803, 3.281, 15.456], [4.42, 8.112, 18.756], [9.112, 2.588, 20.918], [5.781, 8.846, 15.269], [6.473, 0.062, 15.167], [4.051, 7.064, 20.35], [0.385, 4.768, 19.92], [2.607, 2.776, 20.988], [3.186, 6.436, 14.371], [7.603, 5.9, 17.156], [8.384, 0.588, 17.609], [6.953, 9.835, 17.226], [4.732, 5.984, 13.564], [5.092, 0.674, 18.41]]}, "structure_after_r2SCAN": {"cell_angstrom": [10.5, 10.5, 30.0], "elements": "Si Si O O O Si O Si Si O O Si O O Si O O O O O O Si O O Si Si Si Si O O O Si O O O O Si O Si O O O O O Si O O O Si O O Si O Si O O Si O O O Si O Si O O O O O Si O Si O Hf O Hf O O O O O O O O O Hf Hf Hf Hf O O O O O O O Hf Hf Hf O O O O O Hf Hf O O O O Hf O Hf O O O Hf O Hf Hf O Hf O O Hf O O O O Hf Hf Hf O Hf O O O O O Hf O Hf O O O Lu Nb O O O O O O O O O O Nb O O O Nb Nb O O Nb Lu Nb O O O", "tags": "11010011101110000100101101000010011000100000001101111100010111110011101111111111112121212122211211222122222122221212212212121221212111212111122211111111111111111111111111", "positions_angstrom": [[8.384, 6.006, 12.221], [5.777, 7.592, 9.686], [6.332, 1.3, 5.359], [3.956, 4.395, 11.896], [5.314, 8.679, 8.566], [4.929, 1.329, 6.213], [3.29, 0.052, 12.577], [7.601, 3.804, 10.646], [10.39, 0.069, 11.723], [9.841, 3.925, 7.086], [6.157, 4.468, 10.866], [10.072, 10.136, 14.79], [1.292, 3.716, 11.67], [1.359, 10.039, 5.606], [8.41, 9.022, 7.553], [3.289, 8.158, 5.786], [5.456, 6.79, 6.582], [8.733, 4.574, 11.546], [3.045, 9.826, 7.799], [9.927, 9.384, 7.124], [4.536, 6.689, 10.188], [8.284, 3.799, 7.548], [2.376, 1.671, 10.55], [10.52, 0.236, 13.355], [10.483, 0.13, 6.251], [9.984, 6.988, 14.755], [7.74, 1.018, 6.133], [6.879, 6.454, 7.277], [4.402, 2.863, 6.293], [0.426, 1.409, 7.121], [10.294, 1.58, 11.168], [3.821, 6.833, 6.565], [3.861, 0.31, 5.522], [9.303, 4.725, 17.745], [5.984, 3.409, 13.245], [8.003, 7.577, 6.948], [0.567, 2.962, 7.512], [3.082, 6.84, 8.043], [1.0, 2.521, 10.61], [7.867, 2.301, 7.12], [8.279, 9.181, 9.145], [9.19, 0.723, 5.38], [6.716, 6.516, 8.896], [3.444, 5.372, 5.939], [4.472, 10.071, 8.572], [1.948, 3.514, 6.938], [8.6, -0.002, 15.461], [3.985, 10.252, 10.105], [2.856, 9.693, 6.168], [3.816, 6.558, 16.343], [7.453, 2.286, 11.305], [3.503, 5.839, 9.231], [6.571, 8.398, 10.862], [7.006, 2.218, 12.856], [8.104, 3.951, 9.14], [0.556, 2.949, 9.13], [3.469, 4.04, 6.888], [9.004, 9.747, 11.516], [7.447, 10.14, 6.915], [9.373, 6.208, 13.512], [5.533, 4.818, 12.398], [1.255, 9.908, 11.108], [2.433, 4.868, 11.68], [3.213, 8.335, 14.622], [3.98, 4.497, 8.393], [5.157, 0.792, 7.746], [2.27, 5.528, 10.203], [6.505, 0.721, 13.385], [2.757, 0.187, 11.086], [7.414, 4.981, 6.852], [8.187, 8.624, 10.67], [8.78, 7.195, 11.164], [7.462, 6.477, 20.545], [-0.004, 3.768, 15.344], [1.476, 0.368, 17.85], [7.807, 4.67, 19.754], [9.978, 10.27, 17.99], [1.712, 4.38, 17.466], [2.988, 4.462, 15.068], [5.884, 3.861, 17.54], [5.859, 2.43, 21.025], [10.06, 8.56, 14.495], [2.312, 9.314, 24.711], [5.839, 7.79, 21.006], [2.31, 2.63, 23.185], [2.121, 3.584, 19.373], [5.81, 7.879, 23.191], [4.888, 1.929, 17.151], [4.06, 6.476, 22.705], [7.568, 2.047, 18.931], [9.312, 9.31, 24.716], [7.56, 8.998, 22.898], [2.31, 1.254, 24.658], [0.642, 7.074, 18.622], [0.712, 2.218, 18.821], [4.062, -0.035, 24.283], [4.159, 8.412, 16.414], [9.456, 3.197, 19.165], [2.311, 6.504, 24.661], [0.561, 8.997, 22.895], [0.564, 6.476, 22.704], [8.37, 2.346, 13.804], [0.56, 3.747, 22.893], [5.811, 2.631, 23.186], [7.562, -0.037, 24.284], [2.308, 4.062, 24.712], [7.559, 6.478, 22.705], [9.315, 7.235, 20.937], [4.06, 1.226, 22.702], [7.561, 5.214, 24.284], [0.563, 1.226, 22.7], [9.311, 2.63, 23.185], [5.671, -0.126, 20.795], [5.812, 4.059, 24.714], [4.092, 2.795, 19.039], [4.06, 5.214, 24.286], [7.562, 1.226, 22.701], [7.434, 1.073, 20.725], [0.562, 5.213, 24.283], [9.311, 6.501, 24.658], [0.394, 5.83, 17.158], [4.061, 3.748, 22.897], [2.36, 7.708, 21.043], [9.311, 7.88, 23.189], [7.146, 7.293, 18.751], [4.064, 9.0, 22.894], [9.311, 1.25, 24.654], [0.972, 6.502, 15.297], [2.312, 7.88, 23.188], [3.97, 1.133, 20.442], [0.562, -0.035, 24.281], [6.807, 1.563, 16.305], [6.076, 9.175, 19.186], [2.688, 9.538, 17.023], [5.81, 9.308, 24.72], [7.63, 4.434, 15.491], [9.312, 4.06, 24.712], [2.52, 0.205, 19.552], [5.974, 3.765, 19.49], [5.408, 5.447, 20.333], [0.677, 6.512, 20.488], [5.812, 1.248, 24.653], [7.562, 3.748, 22.895], [5.808, 6.499, 24.66], [2.692, 0.056, 14.497], [1.854, 3.191, 15.59], [2.093, 5.962, 12.86], [2.735, 1.898, 16.89], [9.142, 6.719, 16.142], [7.926, 10.056, 19.508], [2.818, 5.508, 19.914], [9.199, 2.145, 17.144], [0.744, 0.2, 15.745], [4.644, 0.505, 15.576], [6.842, 5.939, 12.695], [2.11, 2.088, 14.224], [8.732, 3.059, 15.473], [4.38, 7.935, 18.839], [9.067, 2.354, 20.99], [5.873, 8.712, 15.14], [6.471, -0.068, 15.106], [4.004, 6.885, 20.403], [0.348, 4.564, 20.044], [2.564, 2.576, 21.056], [3.159, 6.366, 14.396], [7.523, 5.725, 17.179], [8.303, 0.423, 17.661], [6.868, 9.658, 17.251], [4.704, 5.885, 13.625], [5.056, 0.5, 18.484]]}, "run_times": ["melt and quench of 2 cells with the learned potential PET-MAD, 64 runs (170 atoms): 2,197 to 5,024 s each on 4 vCPUs (AMD EPYC, Intel Xeon).", "r²SCAN relaxation, 128 runs (170 atoms): 110 to 1,292 s each on 16 vCPUs (AMD EPYC, Intel Xeon).", "HSE06 single point, 4 runs (170 atoms): 473 to 808 s each on 16 vCPUs (AMD EPYC, Intel Xeon)."]}